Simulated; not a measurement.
{"formula": "LiPd2S3", "space_group": "R-3m", "property": "spin–orbit splittings at the band edges", "method": {"name": "r²SCAN with spin–orbit coupling", "program": "dft", "known_error": "In our tests on 11 semiconductors with no atom heavier than tellurium, r²SCAN's split-off energies were typically 5% under the measured ones (in Carrier and Wei, arXiv:cond-mat/0403409), while its gaps are usually too narrow, and its spin splittings have had only one test against measurement (Sakano et al., arXiv:1205.3005)."}, "notes": ["The bands, and so the gap, were made self-consistent with spin–orbit coupling, with no atom moved.", "The crystal has an inversion, which with time reversal keeps every level twofold, so no band's spins are split.", "Coordinates of k are in the reciprocal axes of the conventional cell."], "caution": "The crystal's structure or ground state is in some doubt; see the notes after the results.", "structure": {"cell": {"a": 6.904, "c": 16.311}, "sites": [["Li", "6c", 0, 0, 0.1795], ["Pd", "3a", 0, 0, 0], ["Pd", "9e", 0.5, 0, 0], ["S", "18h", 0.1641, 0.8359, 0.5901]], "relaxed_in": "r²SCAN+rVV10", "starting_structure": "a guess, made by putting other elements into a structure that a learned potential had relaxed, and scaling its cell"}, "values": {"r²SCAN_gap_without_the_coupling_eV": 0.65, "r²SCAN_gap_with_the_coupling_eV": 0.64, "valence_top_at": "zone-boundary point k = (0, 0.5, 1)", "conduction_bottom_at": "zone-boundary point k = (0, 0.5, 1)", "valence_spin_splitting_meV": 0, "valence_spin_splitting_coefficient_α_eV_Å": 0, "conduction_spin_splitting_meV": 0, "conduction_spin_splitting_coefficient_α_eV_Å": 0}, "ground_state": {"method": "r²SCAN+rVV10", "program": "dft", "energy_above_hull_meV_per_atom": 122, "magnetic_order": "none"}, "notes_on_the_results": {"notes": ["Without the coupling, neither edge is a threefold level that lies clear of the other bands, so no split-off energy is given.", "The remaining notes are on the crystal's structure and ground state.", "At its size, the gap in r²SCAN+rVV10 is typically 20 to 40% too narrow, by our tests, and can be under half the real one."]}, "run_times": {"this_property": ["r²SCAN single point, 2 runs (12 atoms): 10 s (50 k-points) and 20 s (6×6×6 k-mesh) on 4 vCPUs (Intel Xeon).", "r²SCAN single point with band energies, 2 runs (12 atoms, 5×5×5 k-mesh): 9 s (bands at 6 k-points) and 17 s (bands at 65 k-points) on 4 vCPUs (Intel Xeon).", "r²SCAN+SOC single point with band energies (12 atoms, 4×4×4 k-mesh, with a search for the band edges over many further k-points): 14 s on 16 vCPUs (Intel Xeon).", "Together these used 7.5 vCPU-minutes."]}}